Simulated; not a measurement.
{"formula": "CaB2O(OH)6·2H2O", "space_group": "P-1", "property": "Bader charges", "method": {"name": "r²SCAN+rVV10, with Bader's analysis of the density", "program": "our DFT code", "known_error": "In our tests on over 100 crystals, our DFT code's and VASP's mean charges of an element differed by 0.01 e in the median, and by about 0.3 e at most, in perchlorates, where our DFT code's match a calculation with all the electrons."}, "notes": ["Sites are numbered by element in the order of the structure's list, and are given only where an element's atoms differ by 0.05 e or more.", "A Bader charge is not an oxidation state: in a salt it's usually smaller, and in an alloy it also counts how the atoms share the space.", "Our own script averages the atoms' charges, and gives any maximum of the density on a bond between two like atoms of a non-metal or metalloid to those atoms.", "The remaining notes are on the crystal's structure and ground state.", "The gap in r²SCAN+rVV10 is typically 20 to 30% too narrow, by our tests."], "structure": {"cell": {"a": 6.451, "b": 7.709, "c": 8, "alpha": 68.81, "beta": 68.27, "gamma": 74.08}, "sites": [["Ca", "2i", 0.0952, 0.501, 0.2366], ["H", "2i", 0.0873, 0.1766, 0.6062], ["H", "2i", 0.1525, 0.7513, 0.4205], ["H", "2i", 0.2106, 0.1952, 0.0451], ["H", "2i", 0.1781, 0.8999, 0.0422], ["H", "2i", 0.2625, 0.9954, 0.2731], ["H", "2i", 0.3063, 0.934, 0.4763], ["H", "2i", 0.3805, 0.982, 0.6937], ["H", "2i", 0.4078, 0.2663, 0.7043], ["H", "2i", 0.3975, 0.4197, 0.4464], ["H", "2i", 0.5083, 0.3243, 0.9939], ["B", "2i", 0.1244, 0.8219, 0.8435], ["B", "2i", 0.3499, 0.4991, 0.7926], ["O", "2i", 0.0138, 0.7068, 0.4422], ["O", "2i", 0.1186, 0.0944, 0.1175], ["O", "2i", 0.1522, 0.6461, 0.8058], ["O", "2i", 0.2061, 0.784, 0.006], ["O", "2i", 0.2412, 0.9692, 0.6814], ["O", "2i", 0.3016, 0.3845, 0.6995], ["O", "2i", 0.3557, 0.3832, 0.9857], ["O", "2i", 0.3619, 0.9123, 0.3503], ["O", "2i", 0.4319, 0.4363, 0.3124]], "relaxed_in": "r²SCAN+rVV10", "starting_structure": "a measured one from the Crystallography Open Database"}, "values": {"mean_charges_e": {"Ca": 1.66, "H": 0.63, "B": 2.44, "O": -1.42}, "charges_of_unlike_sites_e": {"O1": -1.3, "O2": -1.42, "O3": -1.63, "O4": -1.45, "O5": -1.4, "O6": -1.44, "O7": -1.44, "O8": -1.3, "O9": -1.45}, "mean_basin_volumes_Å3": {"Ca": 11.8, "H": 1.7, "B": 1.2, "O": 15.4}}, "ground_state": {"method": "r²SCAN+rVV10", "program": "our DFT code", "energy_above_hull_meV_per_atom": 0, "magnetic_order": "none"}, "run_times": {"this_property": ["Our DFT code, r²SCAN+rVV10 single point with Bader charges (44 atoms, 120 k-points): 32 s on 16 vCPUs (AMD EPYC)."]}}